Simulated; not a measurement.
{"formula": "K2SnCl6", "space_group": "P4/mnc", "property": "band gap", "method": {"name": "HSE06, without phonons or spin–orbit coupling, but for the values that name the coupling", "program": "dft", "known_error": "In our tests on ten ionic halides to which it gave 4 to 6 eV, HSE06 was 1.1 to 2.6 eV narrower than the measured band gap."}, "notes": ["The change that spin–orbit coupling makes to the gap is from HSE06 made self-consistent with it."], "values": {"band_gap_eV": 4.02, "gap_type": "direct", "valence_top_at": "Γ", "conduction_bottom_at": "Γ", "least_direct_gap_eV": 4.02, "band_gap_with_spin_orbit_eV": 4.0, "least_direct_gap_with_spin_orbit_eV": 4.0}, "structure": {"cell": {"a": 6.876, "c": 10.22}, "sites": [["K", "4d", 0, 0.5, 0.25], ["Sn", "2a", 0, 0, 0], ["Cl", "4e", 0, 0, 0.24], ["Cl", "8h", 0.2028, 0.2907, 0]], "relaxed_in": "r²SCAN+rVV10", "starting_structure": "a measured one from the Crystallography Open Database"}, "ground_state": {"method": "r²SCAN+rVV10", "program": "dft", "energy_above_hull_meV_per_atom": 0, "band_gap_eV": 3.16, "band_gap_with_spin_orbit_eV": 3.15, "magnetic_order": "none"}, "run_times": {"this_property": ["HSE06 single point with band energies (18 atoms, 18 k-points, bands at 4 k-points): 23 s on 16 vCPUs (AMD EPYC).", "HSE06 single point (18 atoms, 8 k-points): 13 s on 16 vCPUs (AMD EPYC).", "HSE06+SOC single point (18 atoms, 8 k-points): 59 s on 16 vCPUs (AMD EPYC).", "Together these used 25 vCPU-minutes."]}}